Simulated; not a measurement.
{"formula": "Tl2BiU3O12", "space_group": "R-3m", "property": "relaxed structure and formation energy", "method": {"name": "r²SCAN", "program": "dft", "known_error": "On compounds of Pa to Cm in our tests, with or without rVV10, it missed over 50 measured formation enthalpies by 0.07 to 0.08 eV per atom and 147 volumes by 2.2% on average. Its competing phases and elements may have used any of our builds. Put on one zero, their energies agreed within 0.13 meV per atom in nine of ten, but about one magnetic run in fifty ended in another state."}, "notes": ["A learned potential took the relaxation's first steps, and DFT finished it. No distortion of lower symmetry was looked for, except any that an order of spins or orbitals brings, so the crystal may be unstable against one.", "The values with spin–orbit coupling rest on a further run, with no atom moved and the spins started along c. All the others leave it out. With Pa to Cm we haven't tested the coupling's effect on the formation energy against measurement, and it can differ much between functionals and between programs.", "The hull is built from a list of measured and predicted phases of these elements, in the same method. Most of those were relaxed by a learned potential and then loosely by DFT, which in a few left the potential's cell as it was.", "In our tests the cohesive energies of Th to Cm missed by up to 1 eV per atom.", "Without spin–orbit coupling, which lowers free atoms of Tl, Pb, Bi and Po, the cohesive energy is too high.", "A label such as O1 counts that element's sites, in the structure's order.", "Our list of phases has no other structure of this formula, so none was compared.", "Uranium has no stable isotope, so this crystal is radioactive.", "r²SCAN can choose the wrong magnetic order, or give one to a crystal that really has none."], "caution": "Some of these results are doubtful; see the notes after them.", "structure": {"cell": {"a": 8.037, "c": 19.278}, "sites": [["Tl", "6c", 0, 0, 0.3202], ["Bi", "3a", 0, 0, 0], ["U", "9d", 0.5, 0, 0.5], ["O", "18h", 0.1198, 0.8802, 0.1877], ["O", "18h", 0.1321, 0.8679, 0.9342]], "relaxed_in": "r²SCAN", "before_relaxation": {"source": "a calculated one from the Alexandria database", "space_group": "R-3m", "cell": {"a": 8.084, "c": 19.527}, "sites": [["Tl", "6c", 0, 0, 0.3228], ["Bi", "3a", 0, 0, 0], ["U", "9d", 0.5, 0, 0.5], ["O", "18h", 0.1206, 0.8794, 0.1855], ["O", "18h", 0.1341, 0.8659, 0.934]]}}, "values": {"formation_energy_eV_per_atom": -2.46, "energy_above_hull_meV_per_atom": 94, "cohesive_energy_eV_per_atom": 5.62, "band_gap_eV": 0.21, "gap_is_direct": false, "least_direct_gap_eV": 1.26, "density_g_per_cm3": 7.04, "volume_Å3_per_atom": 19.97, "magnetic_order": "ferromagnetic", "kind_of_order_is_decided_in_this_method": false, "net_moment_μB_per_formula_unit": 1.0, "formation_energy_with_spin_orbit_eV_per_atom": -2.454, "band_gap_with_spin_orbit_eV": 0.22, "dimensions_of_bonding": 3, "is_polar": false, "nearest_neighbours_Å": {"U–O": 2.0, "Bi–O": 2.23, "Tl–O": 2.98}, "neighbours": {"Tl": "6 O (3 at 2.98 and 3 at 3.05 Å)", "Bi": "6 O at 2.23 Å [BiO₆ octahedron]", "U": "6 O (2 at 2.00 and 4 at 2.11 Å) [UO₆ octahedron, angles 86 to 94°]", "O1": "2 U at 2.11 Å (144° apart) and 1 Tl at 3.05 Å", "O2": "1 U at 2.00 Å, 1 Bi at 2.23 Å and 1 Tl at 2.98 Å"}, "shortest_distances_of_other_pairs_Å": {"Tl–U": 3.76, "Bi–U": 3.96}, "lowest_mixture_of_other_formulas": [{"formula": "Tl2U2O7", "space_group": "Imma", "share_of_atoms": 0.458, "formation_energy_eV_per_atom": -2.669, "structure_is_by_analogy": true}, {"formula": "Bi2UO6", "space_group": "Pca2_1", "share_of_atoms": 0.25, "formation_energy_eV_per_atom": -2.228, "structure_is_by_analogy": true}, {"formula": "UO3", "space_group": "I4/mmm", "share_of_atoms": 0.222, "formation_energy_eV_per_atom": -3.24, "structure_is_from": "our own calculations"}, {"formula": "Tl2O3", "space_group": "Ia-3", "share_of_atoms": 0.069, "formation_energy_eV_per_atom": -0.783, "structure_is_from": "the Materials Project"}], "energy_above_that_mixture_meV_per_atom": 94}, "notes_on_the_results": {"notes": ["Through its 6 O, Tl shares faces with 3 U, and corners with 3 Bi. Through its 6 O, Bi shares corners with 6 Tl and 6 U. Through its 6 O, U shares faces with 2 Tl, and corners with 2 Bi and 4 U (U–O–U 144°).", "The formation energy is relative to hcp Tl, rhombohedral Bi, α-U and O₂ molecules.", "The magnetic order is undecided, since a rougher run with opposed spins, which are slight within the atomic spheres, ended near or below parallel spins and wasn't followed up.", "The band gap runs from the top of the valence bands at a point near k = (0.14, 0.14, 0) in the majority spin to the bottom of the conduction bands at the zone-boundary point k = (0, 0, 1.5) in the other. The least direct gap within one spin lies at Γ. Here k is in the reciprocal axes of the conventional cell.", "Spin–orbit coupling changes the gap by at most a third, and on average narrows the direct gaps by under a third of the least one, so the bands are taken not to be inverted by it.", "In r²SCAN, a gap as narrow as this crystal's is often half the real one, or less."]}, "run_times": {"relaxation_and_ground_state": ["The learned potential PET-OMat, first guess at the structure, which DFT may not use (18 atoms): 9 s on 4 vCPUs (AMD EPYC).", "r²SCAN single point, 5 runs (18 atoms): from 13 s (50 k-points, light settings) to 22 s (50 k-points, spin-polarised, light settings) on 4 vCPUs (Intel Xeon), summing to 87 s.", "r²SCAN single point, 5 runs: from 14 s (18 atoms, 128 k-points, spin-polarised) to 33 s (36 atoms, 32 k-points, spin-polarised, light settings) on 16 vCPUs (Intel Xeon), summing to 1.8 min.", "r²SCAN relaxation, 3 runs (18 atoms): from 30 s (5×5×5 k-mesh, 2 steps) to 93 s (4×4×4 k-mesh, spin-polarised, 6 steps) on 16 vCPUs (Intel Xeon), summing to 2.6 min.", "r²SCAN single point with band energies, 3 runs (18 atoms, spin-polarised): from 17 s (50 k-points, bands at 13 k-points) to 29 s (5×5×5 k-mesh, bands at 39 k-points) on 16 vCPUs (Intel Xeon), summing to 75 s.", "r²SCAN+SOC single point with band energies, 2 runs (18 atoms, 50 k-points): 31 s (bands at 13 k-points) and 52 s (with a search for the band edges over many further k-points) on 16 vCPUs (Intel Xeon).", "Together these used 2.0 vCPU-hours."]}}